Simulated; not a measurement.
{"formula": "Y5Rh4Ir", "space_group": "P4/mmm", "property": "Mössbauer parameters", "of": {"nucleus": "193Ir"}, "method": {"name": "r²SCAN", "program": "dft", "known_error": "These runs use the DFT code's usual PAW data, as the ground state did."}, "notes": ["The hyperfine field rests on the calculated magnetic order, leaves out its orbital and dipolar parts, which can be as large, and isn't given as a value. It has hardly been tested at this nucleus, and may be several times off.", "Spin–orbit coupling is left out, which can move the gradients at and beside Ir. In our tests it moved some heavy elements' by next to nothing, and Bi's in Bi₂Se₃ by over half.", "The gradients are those of the magnetic state, whose order, uneven filling of the orbitals or slight distortion can give a site a gradient or an asymmetry that the structure's symmetry forbids."], "caution": "Some of these results are doubtful; see the notes after them.", "structure": {"cell": {"a": 3.422, "c": 17.025}, "sites": [["Y", "1a", 0, 0, 0], ["Y", "2g", 0, 0, 0.1999], ["Y", "2g", 0, 0, 0.4004], ["Rh", "2h", 0.5, 0.5, 0.0999], ["Rh", "2h", 0.5, 0.5, 0.2989], ["Ir", "1d", 0.5, 0.5, 0.5]], "relaxed_in": "r²SCAN", "starting_structure": "a calculated one from the Alexandria database"}, "values": {"sites": {"Ir": {"isomer_shift_mm_per_s": 1.51, "quadrupole_splitting_mm_per_s": -0.16, "contact_hyperfine_field_T": null}}}, "ground_state": {"method": "r²SCAN", "program": "dft", "energy_above_hull_meV_per_atom": 7, "magnetic_order": "ferromagnetic", "kind_of_order_is_decided_in_this_method": false}, "notes_on_the_results": {"notes": ["The parameters are for atoms at rest. Velocities are for the γ ray of 73 keV. The splitting has the sign of eQVzz, for the ground level's tabulated quadrupole moment Q of +751 mb (Stone, IAEA, INDC(NDS)-0833, 2021).", "At Ir, a coarser mesh of k-points changes the quadrupole splitting by 0.06 mm/s.", "So its gradient, in 10²¹ V/m², isn't given as a value: Vzz = −1.01 along c and η = 0.", "At Ir the calculation gives a contact hyperfine field of +62.6 T, counted as positive along the crystal's net spin moment.", "By Löwdin's projections in the DFT code, Ir's d orbitals hold 8.13 electrons, and dxy + dx²−y² − (dxz + dyz)/2 − dz² is −0.01, with z along the axis of Vzz. These counts move charge from anions to cations, so they compare only between sites with like neighbours, and to about 0.03 electron. A positive imbalance makes Vzz more positive, but uneven p orbitals, which aren't counted, often outweigh it.", "The isomer shift is against Ir metal, from the density at the nucleus by a straight line that is fitted to the measured shifts of 7 sites. So few sites make the known error itself unsure, and five of them are complex ions, which we calculated in salts of our own choice.", "The remaining notes are on the crystal's structure and ground state.", "The magnetic order is undecided, since the lowest states are too close to rank with confidence. DFT often gives a metal weak moments that the real one lacks, so this one's may not be real."]}, "run_times": {"this_property": ["r²SCAN single point with electric field gradients (10 atoms, 1,944 k-points, spin-polarised): 2.0 min on 16 vCPUs (Intel Xeon).", "r²SCAN single point with electric field gradients on a coarser k-mesh as a check (10 atoms, 1,014 k-points, spin-polarised): 3.4 min on 4 vCPUs (Intel Xeon).", "r²SCAN single point (10 atoms, 400 k-points, spin-polarised): 1.9 min on 4 vCPUs (AMD EPYC).", "Together these used 53 vCPU-minutes."]}}